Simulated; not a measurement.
{"formula": "BaMg2Sb2", "space_group": "P-3m1", "property": "point defect", "of": {"defect": "Al on Mg's site"}, "method": {"name": "r²SCAN+rVV10 supercell at one k-point, searched from several starting structures in PBEsol, corrected for its size, and set against HSE06's band edges", "program": "VASP 6.6.1, with our DFT code for the band edges and the permittivity, and pydefect 0.10.1 for the correction"}, "notes": ["Charges from +1 to −1 were calculated, in a supercell of 50 atoms whose images lie 11.6 Å apart. There, at one mean-value k-point, away from Γ, VASP relaxed ten defect structures with PBEsol, and then, with r²SCAN+rVV10, the best at each charge that the defect held. A relaxation stops, often at its first step in the second functional, once it is predicted to gain under 4 meV more in the first or 8 meV in the second, and that gain is counted. One that runs out of steps may have up to 50 meV left. The size correction (after Kumagai and Oba) uses a static permittivity of 13.7 to 15.5 by axis.", "Only the nearest neighbours are listed, so longer bonds may be left out.", "The remaining notes are on the crystal's structure and ground state.", "Without spin–orbit coupling, a narrow gap in r²SCAN+rVV10 of a compound of Sb, Te, Hg or Tl can be too wide as well as too narrow.", "With spin–orbit coupling a gap in r²SCAN+rVV10 is usually too narrow, so it needn't be nearer the real one than the gap without."], "caution": "Some of these results are doubtful; see the notes after them.", "structure": {"cell": {"a": 4.773, "c": 8.145}, "sites": [["Ba", "1a", 0, 0, 0], ["Mg", "2d", "1/3", "2/3", 0.3764], ["Sb", "2d", "1/3", "2/3", 0.7316]], "relaxed_in": "r²SCAN+rVV10", "starting_structure": "a measured one from the Crystallography Open Database"}, "values": {"host_band_gap_eV": 1.36, "stable_charges": [1, 0], "transition_levels": [{"charges": "+1/0", "above_valence_band_eV": 1.34, "below_conduction_band_eV": 0.02, "kind": "shallow donor"}], "formation_energy_with_fermi_level_at_valence_band_top_eV": {"+1": -0.51, "0": 0.83}, "formation_energy_with_fermi_level_in_mid_gap_eV": 0.17, "growth_for_these_energies": {"favours_the_defect": "most", "chemical_potentials_from_elements_at_0_K_eV": {"Al": 0.0, "Mg": -0.82}, "in_equilibrium_with": ["elemental Al", "solid AlSb from the Materials Project", "solid Ba₃Al₂Sb₄ (structure by analogy)"]}}, "ground_state": {"method": "r²SCAN+rVV10", "program": "our DFT code", "energy_above_hull_meV_per_atom": 0, "magnetic_order": "none"}, "notes_on_the_results": {"notes": ["Aligned by the mean electrostatic potential, HSE06's valence-band top lies 0.17 eV below r²SCAN+rVV10's, and its conduction-band bottom 0.09 eV above r²SCAN+rVV10's, whose gap is 1.10 eV with the supercell's settings. These values leave out spin–orbit coupling, which narrows the ground state's gap by 0.21 eV. Unless it is said below, a deep level stays put while those edges move, so its depth changes by that edge's shift.", "The level (+1/0) is shallow: no deeper state of its electron was found by a search that began in PBEsol, and a hydrogen-like model with a calculated band mass of 0.34 free-electron masses binds it by roughly 0.023 eV.", "At a charge of +1, it has 4 Sb at 2.74 to 2.77 Å and 3 Mg at 3.47 Å, where Mg had 4 Sb at 2.89 Å and 3 Mg at 3.41 Å.", "At a charge of −1 the extra electrons spread widely from each of the search's usual starting structures that settled in PBEsol, whose conduction band lies too low. So four distorted starting structures were relaxed again at a k-point where that band lies 0.23 eV higher. The lowest structure that kept those electrons localised gave no such state back at the usual k-point, with its atoms held. A DX centre isn't ruled out.", "With the Fermi level less than 0.51 eV above the valence-band top its energy is below zero, so it would form until it had pushed the Fermi level back.", "The remaining notes are on the crystal's structure and ground state.", "Learned potentials relaxed some other structures of this formula and put them higher, and DFT didn't calculate them, so one may still be lower."], "on_the_method": {"known_error": "Twenty donors' levels were 0.15 eV from measured ones on average, but the seven deeper than 0.1 eV were 0.4 off and the worst 1.4; formation energies were 0.5 eV off for Schottky and Frenkel pairs, nearly all in halides, and a like calculation of neutral oxygen vacancies was 0.8 eV off."}}, "run_times": {"this_property": ["Our DFT code, r²SCAN single point, 2 runs (5 atoms): 6 s (75 k-points) and 9 s (288 k-points) on 4 vCPUs.", "Our DFT code, r²SCAN single point with band energies, 3 runs (5 atoms, 75 k-points): from 7 s (bands at 18 k-points) to 12 s (bands at 68 k-points) on 4 vCPUs (AMD EPYC), summing to 30 s.", "Our DFT code, HSE06 single point with band energies (5 atoms, 144 k-points, bands at 2 k-points): 50 s on 16 vCPUs (AMD EPYC).", "Our DFT code, r²SCAN single point with band energies (5 atoms, 144 k-points, bands at 4 k-points): 7 s on 4 vCPUs (AMD EPYC).", "Our DFT code, r²SCAN DFPT Γ-point phonons, permittivity and Born charges with their ground state (5 atoms, 144 k-points, 405-point k-mesh for the density and further k-points of its own for the field's response): 33 s on 16 vCPUs (AMD EPYC).", "pydefect, finite-size charge corrections, 10 runs: 2 to 3 s each on 4 vCPUs, summing to 23 s.", "Its runs, timed or not, include those on the perfect crystal, and any on an element, but not those behind its hull of competing phases."]}}